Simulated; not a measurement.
{"material": "amorphous SiO₂/largely crystalline HfO₂ with an oxide layer of 75% Ta and 25% Ba", "family": "dipole layers between amorphous silica and largely crystalline hafnia", "design": {"dopant": "Ta", "codopant": "Ba", "share": 25}, "added_cations_1e14_per_cm2": {"Ba": 1.81, "Ta": 5.44}, "method": "Learned potentials made this structure. NEP89 quenched the two films, and PET-MAD relaxed them, and then, with every mass set to 25 u, melted the middle of the stack at 5000 K, held it at 3200 K for 4.5 ps, cooled it to 1400 K in 9 ps and then to 100 K, and relaxed it. r²SCAN at 500 eV (PAW, Γ point, dipole correction) then relaxed it for up to 12 steps, towards 0.12 eV/Å. Atoms tagged 0 stayed where the potentials put them, and those tagged 2 moved as one body. The undoped stacks' and crystalline oxides' values were calculated beforehand in the DFT code, with the same PAW files. A threshold shift is the vacuum step of a blank, which is the same stack with a layer of HfO₂, less this stack's.", "check_against_measurements": "This method missed its check: for six elements, differences between mean shifts were 0.32 V off, where 0.25 was allowed and predicting no change gives 0.44. That supports a large change's direction, and not its size. The other quantities are unchecked. No measured shift was compared for Ba.", "limits": "There is no silicon channel, gate metal or fixed charge, and the layer was put at the interface by hand. The potentials have no explicit long-range electrostatics. PET-MAD's energies favour large dipoles more than r²SCAN's do, so it probably exaggerates differences between layers. The slab's free faces can set its gap. The melt's height is fixed by an assumed volume for each oxide, which the added thickness mostly repeats.", "note": "This is one small glass. Its step scatters from glass to glass by 0.6 to 1.2 V, depending on the layer, so only the mean of many is a prediction. A state's shares are as the DFT code divides it among the atoms, and another division would give other shares.", "zero_of_the_shifts": "The blank only adds HfO₂ to HfO₂, which should shift nothing, yet its vacuum step lies 0.26 ± 0.05 V from that of the stack with no layer, for an unknown cause. So the zero of these shifts is unsure by about that much, and those from the blank were mostly more negative than the measured ones.", "threshold_shift_of_all_cells_V": {"mean": -0.51, "standard_error": 0.082, "cells": 127, "mean_from_the_stack_with_no_layer": -0.246}, "r2SCAN": {"vacuum_step_hafnia_less_silica_eV": -0.396, "slab_gap_eV": 4.259, "highest_filled_state_shares": {"O": 0.96, "Si": 0.0, "Hf": 0.03, "Ta": 0.01, "Ba": 0.0}, "lowest_empty_state_shares": {"O": 0.37, "Si": 0.03, "Hf": 0.04, "Ta": 0.56, "Ba": 0.0}, "threshold_shift_V": -0.871, "largest_force_left_eV_per_angstrom": 0.087, "dopants": {"Ba": {"effective_coordination_number": 5.45, "oxygen_bond_angstrom": 2.772, "share_of_its_oxygens_on_Si": 0.6, "share_of_its_oxygens_on_Hf": 0.1}, "Ta": {"effective_coordination_number": 4.87, "oxygen_bond_angstrom": 1.93, "share_of_its_oxygens_on_Si": 0.24, "share_of_its_oxygens_on_Hf": 0.52}}, "Si_O_Si_bridges": 42, "oxygens_on_one_Si": 12, "O_O_bonds": 0}, "structure_from_the_learned_potentials": {"cell_angstrom": [10.5, 10.5, 30.0], "elements": "O O Si O O O O O O Si Si O Si Si Si O O O Si O O O Si O O O Si Si O O Si O O O Si O Si O O Si O O O O O Si O Si O Si Si O O Si Si Si O O O O O Si O O O O Si Si O O O O Hf O O Hf Hf O O Hf O O O Hf O O O O O O O O O Hf O O O Hf Hf O O Hf O Hf O O Hf O Hf O Hf O O O Hf O Hf Hf O O O O O Hf Hf O Hf Hf Hf Hf O O O O O O Hf O O O O Hf O O Ta O Ta Ba O O O O O Ta O O O O Ta Ba O O Ta O O O O O Ta", "tags": "0111101110000010111110111110000101101110001000100110001101101110110101012112212111112221121122221122211112222121211112222211211211111122112222221111111111111111111111111", "positions_angstrom": [[4.499, 5.243, 8.193], [2.028, 2.667, 9.846], [7.841, 3.005, 13.047], [7.585, 7.46, 18.768], [2.03, 6.647, 9.142], [5.368, 9.921, 8.023], [6.93, 9.142, 12.902], [9.439, 9.281, 11.905], [10.232, 6.629, 10.461], [0.792, 3.009, 8.843], [7.914, 2.068, 6.569], [8.447, 5.785, 8.702], [2.76, 0.124, 5.829], [0.438, 2.083, 6.058], [8.672, 6.797, 9.925], [2.792, 8.955, 5.415], [3.471, 5.951, 18.806], [8.48, 8.4, 9.596], [1.065, 7.512, 10.121], [9.065, 9.638, 14.395], [0.462, 9.003, 9.733], [0.823, 3.657, 5.674], [3.627, 8.339, 10.984], [7.386, 2.797, 10.236], [8.612, 7.158, 13.284], [9.068, 2.356, 12.111], [3.007, 3.352, 10.981], [3.788, 9.513, 8.216], [1.086, 4.467, 8.124], [6.609, 2.054, 5.564], [2.963, 7.455, 6.246], [4.396, 7.12, 10.198], [4.731, 3.863, 5.939], [4.55, 2.8, 10.879], [3.555, 5.978, 9.384], [4.02, 1.155, 5.41], [2.01, 3.762, 19.869], [2.084, 7.785, 11.394], [5.997, 6.622, 13.15], [8.201, 5.135, 7.245], [9.337, 1.757, 5.816], [6.716, 5.608, 6.676], [0.111, 1.976, 18.731], [8.079, 3.522, 7.273], [2.84, 0.066, 7.448], [6.01, 0.874, 8.438], [7.208, 5.473, 15.756], [5.057, 2.26, 6.096], [9.622, 5.495, 6.475], [8.871, 2.139, 10.481], [7.442, 6.195, 12.622], [3.342, 8.028, 7.723], [1.396, 0.926, 5.368], [5.08, 5.308, 6.664], [6.02, 2.184, 10.973], [8.471, 8.804, 13.136], [7.493, 1.018, 7.759], [6.482, 2.232, 12.548], [5.145, 2.092, 17.036], [1.676, 6.366, 6.263], [3.198, 4.906, 10.541], [9.823, 9.344, 15.789], [9.923, 3.054, 9.69], [4.261, 6.503, 5.865], [3.482, 9.5, 9.842], [7.59, 6.365, 11.021], [0.707, 5.04, 6.612], [9.484, 9.493, 10.299], [0.707, 1.94, 7.64], [2.371, 3.315, 12.443], [5.08, 1.998, 7.709], [0.649, 4.472, 19.223], [9.033, 4.659, 23.093], [5.364, 2.143, 20.232], [5.138, 10.151, 14.777], [3.782, 2.072, 24.198], [7.282, 2.073, 24.2], [3.372, 3.215, 19.169], [5.53, 6.021, 24.573], [2.001, 8.814, 19.265], [5.602, 7.299, 17.509], [5.52, 10.22, 20.852], [9.101, 7.346, 20.73], [9.102, 8.795, 19.295], [0.278, 8.796, 22.817], [9.034, 3.217, 24.622], [3.781, 8.795, 22.814], [5.832, 7.431, 20.694], [4.844, 4.728, 17.026], [3.785, 6.073, 22.614], [7.246, 4.749, 18.85], [2.007, 10.245, 20.988], [7.276, 8.794, 22.815], [9.026, 9.908, 23.1], [7.279, 6.075, 22.614], [9.027, 0.773, 24.572], [2.68, 0.554, 18.702], [0.284, 6.183, 20.508], [5.529, 9.911, 23.103], [7.286, 3.545, 22.806], [2.03, 3.214, 24.616], [0.185, 0.908, 20.507], [5.479, 4.98, 20.888], [5.552, 3.428, 18.543], [8.992, 2.105, 20.694], [0.282, 6.076, 22.613], [5.534, 4.661, 23.091], [5.53, 0.776, 24.579], [0.278, 7.318, 24.203], [9.132, 10.065, 20.971], [3.78, 7.319, 24.203], [0.462, 8.229, 15.457], [9.025, 8.463, 24.627], [7.458, 10.048, 19.095], [9.003, 3.438, 19.124], [1.437, 2.663, 16.461], [7.289, 6.04, 20.435], [0.28, 2.072, 24.197], [2.029, 6.019, 24.569], [3.784, 3.543, 22.804], [2.03, 0.772, 24.57], [0.277, 0.824, 22.613], [1.893, 7.426, 20.758], [7.155, 1.052, 20.42], [7.276, 7.319, 24.204], [0.262, 7.391, 18.785], [0.809, 6.88, 16.834], [2.029, 9.906, 23.098], [5.816, 8.815, 19.199], [3.922, 6.581, 20.609], [2.247, 5.73, 16.128], [7.336, 2.292, 18.771], [2.224, 4.934, 21.0], [1.767, 2.374, 20.774], [3.787, 0.824, 22.616], [2.029, 8.462, 24.625], [3.545, 1.251, 20.43], [6.886, 8.134, 15.354], [7.277, 0.825, 22.616], [0.282, 3.544, 22.802], [5.527, 8.466, 24.632], [2.033, 4.658, 23.091], [9.03, 6.021, 24.571], [5.532, 3.219, 24.618], [8.898, 4.475, 15.603], [3.893, 8.48, 19.707], [3.948, 6.322, 16.971], [2.205, 5.822, 13.504], [7.748, 4.62, 12.9], [9.332, 6.192, 16.708], [9.133, 0.573, 10.072], [4.996, 9.866, 17.683], [5.935, 0.833, 10.061], [1.262, 1.155, 17.354], [2.428, 7.984, 17.467], [4.24, 8.682, 12.42], [2.681, 0.417, 16.066], [10.431, 4.698, 14.597], [7.461, 7.085, 16.735], [0.669, 2.081, 14.037], [8.301, 2.83, 14.574], [8.894, 8.743, 17.005], [5.413, 8.354, 13.974], [9.249, 3.524, 17.093], [4.257, 7.296, 15.115], [10.467, 0.28, 16.208], [0.275, 9.974, 18.94], [9.05, 4.813, 20.832], [4.511, 0.47, 16.347]]}, "structure_after_r2SCAN": {"cell_angstrom": [10.5, 10.5, 30.0], "elements": "O O Si O O O O O O Si Si O Si Si Si O O O Si O O O Si O O O Si Si O O Si O O O Si O Si O O Si O O O O O Si O Si O Si Si O O Si Si Si O O O O O Si O O O O Si Si O O O O Hf O O Hf Hf O O Hf O O O Hf O O O O O O O O O Hf O O O Hf Hf O O Hf O Hf O O Hf O Hf O Hf O O O Hf O Hf Hf O O O O O Hf Hf O Hf Hf Hf Hf O O O O O O Hf O O O O Hf O O Ta O Ta Ba O O O O O Ta O O O O Ta Ba O O Ta O O O O O Ta", "tags": "0111101110000010111110111110000101101110001000100110001101101110110101012112212111112221121122221122211112222121211112222211211211111122112222221111111111111111111111111", "positions_angstrom": [[4.499, 5.243, 8.193], [2.067, 2.657, 9.794], [7.918, 2.912, 13.012], [7.832, 7.18, 18.664], [2.067, 6.613, 9.131], [5.368, 9.921, 8.023], [7.081, 8.991, 12.83], [9.554, 9.206, 11.826], [10.276, 6.626, 10.422], [0.792, 3.009, 8.843], [7.914, 2.068, 6.569], [8.447, 5.785, 8.702], [2.76, 0.124, 5.829], [0.438, 2.083, 6.058], [8.716, 6.803, 9.9], [2.792, 8.955, 5.415], [3.66, 5.664, 18.691], [8.535, 8.393, 9.525], [1.114, 7.502, 10.097], [9.267, 9.451, 14.326], [0.532, 8.98, 9.651], [0.823, 3.657, 5.674], [3.683, 8.316, 10.983], [7.432, 2.748, 10.202], [8.78, 7.025, 13.208], [9.114, 2.216, 12.078], [3.061, 3.311, 10.931], [3.788, 9.513, 8.216], [1.086, 4.467, 8.124], [6.609, 2.054, 5.564], [2.963, 7.455, 6.246], [4.432, 7.101, 10.178], [4.731, 3.863, 5.939], [4.613, 2.803, 10.81], [3.581, 5.958, 9.393], [4.02, 1.155, 5.41], [2.269, 3.433, 19.762], [2.128, 7.782, 11.369], [6.129, 6.477, 13.124], [8.201, 5.135, 7.245], [9.337, 1.757, 5.816], [6.716, 5.608, 6.676], [0.378, 1.673, 18.642], [8.079, 3.522, 7.273], [2.84, 0.066, 7.448], [6.01, 0.874, 8.438], [7.434, 5.285, 15.635], [5.057, 2.26, 6.096], [9.622, 5.495, 6.475], [8.91, 2.08, 10.455], [7.575, 6.086, 12.575], [3.342, 8.028, 7.723], [1.396, 0.926, 5.368], [5.08, 5.308, 6.664], [6.069, 2.163, 10.952], [8.621, 8.669, 13.064], [7.493, 1.018, 7.759], [6.526, 2.193, 12.517], [5.386, 1.851, 17.01], [1.676, 6.366, 6.263], [3.221, 4.887, 10.55], [10.058, 9.093, 15.683], [9.946, 3.046, 9.706], [4.261, 6.503, 5.865], [3.518, 9.49, 9.848], [7.64, 6.37, 10.987], [0.707, 5.04, 6.612], [9.557, 9.462, 10.229], [0.707, 1.94, 7.64], [2.453, 3.217, 12.396], [5.08, 1.998, 7.709], [0.915, 4.153, 19.119], [9.298, 4.305, 22.973], [5.623, 1.835, 20.171], [5.38, 10.011, 14.727], [4.047, 1.718, 24.078], [7.547, 1.719, 24.08], [3.64, 2.909, 19.078], [5.796, 5.668, 24.453], [2.261, 8.491, 19.187], [5.836, 7.009, 17.412], [5.757, 9.902, 20.738], [9.361, 7.008, 20.613], [9.369, 8.484, 19.196], [0.543, 8.442, 22.697], [9.299, 2.863, 24.502], [4.046, 8.441, 22.694], [6.088, 7.097, 20.594], [5.092, 4.465, 16.949], [4.051, 5.719, 22.494], [7.532, 4.474, 18.72], [2.277, 9.916, 20.865], [7.541, 8.44, 22.695], [9.291, 9.554, 22.98], [7.545, 5.721, 22.494], [9.292, 0.419, 24.452], [2.964, 0.262, 18.589], [0.553, 5.849, 20.396], [5.794, 9.557, 22.983], [7.551, 3.191, 22.686], [2.296, 2.86, 24.496], [0.449, 0.58, 20.399], [5.732, 4.628, 20.702], [5.809, 3.189, 18.521], [9.251, 1.763, 20.592], [0.547, 5.722, 22.493], [5.799, 4.307, 22.971], [5.795, 0.422, 24.459], [0.543, 6.964, 24.083], [9.43, 9.712, 20.864], [4.045, 6.965, 24.083], [0.676, 7.957, 15.328], [9.291, 8.109, 24.507], [7.723, 9.742, 19.023], [9.264, 3.107, 19.03], [1.684, 2.387, 16.363], [7.565, 5.737, 20.313], [0.545, 1.718, 24.076], [2.294, 5.665, 24.449], [4.049, 3.189, 22.684], [2.295, 0.419, 24.45], [0.543, 0.47, 22.493], [2.152, 7.099, 20.671], [7.401, 0.748, 20.323], [7.541, 6.965, 24.084], [0.523, 7.076, 18.688], [1.051, 6.625, 16.728], [2.294, 9.552, 22.978], [6.07, 8.51, 19.115], [4.175, 6.253, 20.502], [2.476, 5.471, 16.003], [7.576, 2.009, 18.702], [2.49, 4.604, 20.889], [2.029, 2.05, 20.672], [4.052, 0.47, 22.495], [2.294, 8.108, 24.505], [3.817, 0.933, 20.336], [7.069, 7.958, 15.277], [7.542, 0.471, 22.496], [0.547, 3.19, 22.682], [5.792, 8.112, 24.512], [2.298, 4.304, 22.971], [9.295, 5.667, 24.451], [5.797, 2.865, 24.498], [9.122, 4.265, 15.571], [4.151, 8.147, 19.601], [4.173, 6.037, 16.877], [2.337, 5.704, 13.409], [7.903, 4.511, 12.766], [9.564, 5.948, 16.63], [9.207, 0.536, 9.998], [5.285, 9.583, 17.607], [5.962, 0.804, 10.056], [1.531, 0.871, 17.25], [2.661, 7.703, 17.355], [4.332, 8.596, 12.413], [2.928, 0.13, 15.988], [10.618, 4.453, 14.504], [7.67, 6.879, 16.628], [0.83, 1.894, 13.963], [8.364, 2.707, 14.53], [9.14, 8.483, 16.897], [5.57, 8.209, 13.938], [9.503, 3.23, 16.998], [4.443, 7.141, 15.066], [10.725, 0.012, 16.108], [0.547, 9.663, 18.821], [9.311, 4.477, 20.716], [4.752, 0.241, 16.334]]}, "run_times": ["melt and quench of 2 cells with the learned potential PET-MAD, 64 runs (169 atoms): 2,035 to 5,130 s each on 4 vCPUs (AMD EPYC, Intel Xeon).", "r²SCAN relaxation, 128 runs (169 atoms): 124 to 1,449 s each on 16 vCPUs (AMD EPYC, Intel Xeon).", "HSE06 single point, 4 runs (169 atoms): 440 to 736 s each on 16 vCPUs (AMD EPYC, Intel Xeon)."]}